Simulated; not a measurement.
{"material": "amorphous In₂O₃", "defect": "interstitial N", "method": "These results are calculated by density functional theory, in the hybrid HSE06 unless a key names another functional. The film is modelled by 6 periodic cells, with no surface, which were chosen from 8 for a low energy and a wide gap. First the learned potential PET-MAD-S 1.6 quenched them from the melt at about 60 K/ps, with springs to keep hot anions from pairing. r²SCAN then aged each by keeping whichever of over 100 local disturbances lowered it, and r²SCAN+rVV10 relaxed it to zero stress. Plain r²SCAN then relaxed its atoms once more. Each site is a random hollow of a cell. The film only relaxes about the defect, and isn't melted or annealed with it, so an impurity that was there during growth may be bonded otherwise. The search can move the defect by a bond or more, and to another place at each charge. Our plane-wave PAW DFT code relaxed each charge at fixed volume and spin, first in r²SCAN (500 eV) from distorted starts and from the neighbouring charges' structures, and then in HSE06 (450 eV) from the best of those, at the k-point (¼, ¼, ¼), with Γ too for the band edges. Spin–orbit coupling and zero-point motion are left out. Charged cells have Kumagai and Oba's correction, and vertical levels that of Gake et al., both in our own code, with the film's dielectric constants from perturbation theory in r²SCAN, at Γ in one to three of its cells.", "known_error": "In our tests, mostly on vacancies, H and main-group guests in oxides and nitrides, a site's thermodynamic level in HSE06 moved by 0.05 eV in VASP at the same structures (root mean square), by 0.2 in a cell four times as large, and by 0.2 with 60% more starts, which moved a mean of six sites by 0.1. Most hardly moved, and a few by 1 eV or more. Those starts moved HSE06's vertical levels by 0.4 eV, and formation energies in both HSE06 and r²SCAN by 0.2, apart from two sites in Si₃N₄. Where we compared them, HSE06's gaps of such cells lay from about 1.5 eV under measured ones (SiO₂ and AlN) to about 1 over (Nb₂O₅), so whether a level near an edge is in a real film's gap isn't settled.", "check_against_measurements": "In HSE06, eleven vertical levels in amorphous oxides were 0.9 eV from measured absorption, photoemission and detrapping energies (root mean square), which misses our bar of 0.6, though an absorption also has the attraction that these leave out. The error in a change was 1.2 eV, against 2.1 for predicting none. HSE06's thermodynamic levels in two silicate glasses failed against redox potentials in melts: under 80% of pairs were in order, and changes were worse than predicting none. A melt compensates each charge and these cells don't, and the errors follow the defect's charge, by about 1 eV for each unit.", "definitions": "A level is the Fermi level at which two relaxed charges are equal in energy, whatever barrier lies between them. A vertical level keeps the atoms of its first charge, and has no attraction between electron and hole. Each method's edges are its own highest filled and lowest empty levels of the same cell with nothing added. They can be tail states, and they and the film's own traps can lie on the miscoordinated atoms that a fast quench leaves. U is the level at which a charge gains an electron less that at which it loses one. It is given only at sites where every carrier is on or beside the defect, so its mean needn't be the difference of the mean levels. A carrier counts as spread if under about half of it lies in a sphere of 15 atoms' volume. So small a cell can't hold a shallow, hydrogen-like state. A state with no unpaired electron is spin-restricted. Each method has its own state of each charge, which is the lowest that it found, except that one with a spread carrier has to be 0.7 eV lower to count, and one with a carrier trapped elsewhere 0.5 eV. Charges that weren't tried can be lower, as the film itself can trap further carriers. A bond is any contact within 0.45 Å of the covalent radii's sum that no third atom bridges at over 80°. Formation energies have the Fermi level at the method's own valence edge, and exchange atoms with N₂ molecules. They leave out what the glass itself gained, where undoing the defect shows a gain. An atom's spin or share is that in its Voronoi cell.", "charges_tried": ["+1", "0", "−1", "−2", "−3"], "site": "2 of 6", "place_angstrom": [9.2, 9.95, 0.07], "the_host_cells_atoms_by_number_of_bonds_in_r2scan": {"In": {"5": 19, "6": 22, "7": 1}, "O": {"3": 18, "4": 45}}, "structure_before_relaxing_made_from_the_r2scan_host": {"lattice_angstrom": [[11.011, 0.068, -0.165], [0.068, 11.144, -0.133], [-0.165, -0.133, 11.095]], "positions_angstrom": {"In1": [7.03, -0.02, 6.07], "In2": [4.35, 1.04, 2.38], "In3": [1.5, 3.74, 6.11], "In4": [4.07, 0.59, 5.66], "In5": [9.76, 1.9, 5.85], "In6": [2.06, 3.99, 1.46], "In7": [8.96, 6.76, 9.19], "In8": [4.43, 3.68, 4.16], "In9": [1.28, 1.37, 3.25], "In10": [10.32, 9.56, 10.02], "In11": [4.22, 0.92, 9.65], "In12": [7.34, 2.62, 3.41], "In13": [8.69, 1.76, 9.04], "In14": [-0.02, 4.13, 9.11], "In15": [7.25, 8.34, 1.1], "In16": [4.7, 8.83, 3.57], "In17": [3.18, 4.11, 9.5], "In18": [10.09, 4.4, 3.82], "In19": [7.63, 0.73, 0.72], "In20": [4.25, 5.98, 6.35], "In21": [1.49, 9.85, 4.96], "In22": [9.9, 9.94, 6.85], "In23": [6.92, 6.03, 3.45], "In24": [5.56, 6.45, 9.33], "In25": [1.92, 6.56, 4.07], "In26": [0.68, 6.75, 7.15], "In27": [6.13, 3.58, 0.26], "In28": [6.62, 7.95, 6.31], "In29": [1.81, 6.92, 10.54], "In30": [9.26, 10.92, 3.19], "In31": [5.74, 3.12, 7.5], "In32": [9.79, 3.22, 0.81], "In33": [9.64, 7.81, 4.27], "In34": [10.13, 6.5, 1.19], "In35": [7.06, 9.64, 9.37], "In36": [8.12, 4.97, 6.66], "In37": [1.24, 9.05, 1.87], "In38": [1.43, 0.95, 7.62], "In39": [1.14, 0.89, 10.77], "In40": [4.53, 5.98, 1.22], "In41": [3.15, 8.77, 7.74], "In42": [4.33, 9.76, 0.11], "O43": [5.11, 10.19, 2.05], "O44": [9.52, 5.24, 10.54], "O45": [8.65, 11.01, 9.92], "O46": [2.85, 0.16, 3.95], "O47": [2.54, 7.28, 6.13], "O48": [4.61, 4.86, 8.09], "O49": [2.59, 8.57, 3.64], "O50": [8.52, 7.2, 2.42], "O51": [8.08, 10.14, 1.71], "O52": [0.18, 7.49, 3.02], "O53": [2.35, 1.99, 9.32], "O54": [7.79, 3.33, 7.94], "O55": [5.53, 1.05, 7.16], "O56": [5.88, -0.08, 10.57], "O57": [8.72, 9.61, 4.87], "O58": [3.71, 6.19, 10.29], "O59": [3.35, 0.65, 0.51], "O60": [6.16, 1.99, 1.69], "O61": [5.39, 7.1, 4.83], "O62": [9.91, 8.45, 8.28], "O63": [7.83, 2.53, 10.87], "O64": [9.98, 5.62, 7.68], "O65": [8.27, 4.38, 2.69], "O66": [6.4, 5.63, 0.02], "O67": [8.12, 6.62, 5.2], "O68": [0.27, 2.66, 4.56], "O69": [1.69, 4.87, 7.91], "O70": [3.0, 2.7, 2.93], "O71": [0.55, 10.55, 0.57], "O72": [0.06, 2.7, 7.42], "O73": [5.48, 9.96, 5.2], "O74": [7.41, 9.51, 7.35], "O75": [1.59, 7.82, 8.71], "O76": [5.72, 7.46, 2.23], "O77": [2.99, 4.85, 5.04], "O78": [5.36, 1.8, 4.26], "O79": [8.74, 3.63, 5.21], "O80": [0.32, 10.54, 3.27], "O81": [2.81, 2.13, 6.41], "O82": [2.68, 5.85, 2.25], "O83": [4.92, 7.66, 7.63], "O84": [0.08, 0.13, 6.09], "O85": [0.31, 5.56, 5.18], "O86": [8.73, 0.65, 7.25], "O87": [5.87, 4.4, 5.75], "O88": [5.76, 8.32, 10.48], "O89": [10.94, 4.69, 1.92], "O90": [8.12, 1.07, 4.62], "O91": [10.43, 2.46, 10.0], "O92": [9.04, 1.66, 2.17], "O93": [0.21, 7.83, 0.25], "O94": [3.97, 3.93, 0.47], "O95": [3.68, 10.12, 9.2], "O96": [0.08, 8.41, 5.86], "O97": [0.82, 2.22, 1.38], "O98": [8.41, 8.28, 10.51], "O99": [1.36, 4.76, 10.62], "O100": [7.26, 6.47, 7.96], "O101": [0.39, 10.95, 8.88], "O102": [2.91, 8.42, 0.78], "O103": [5.14, 2.74, 9.5], "O104": [5.55, 4.65, 2.72], "O105": [2.72, 10.44, 6.56], "N106": [9.2, 9.95, 0.07]}}, "gap_in_hse06_ev": 2.09, "gap_in_r2scan_ev": 1.08, "levels": [{"charges": "+1/0", "above_valence_edge_in_hse06_ev": 2.5, "below_conduction_edge_in_hse06_ev": -0.41, "above_valence_edge_in_r2scan_ev": 1.85, "notes_on_hse06": ["Here it lies above the conduction edge, so charge 0 is at best metastable."]}, {"charges": "0/−1", "above_valence_edge_in_hse06_ev": 2.88, "below_conduction_edge_in_hse06_ev": -0.79, "above_valence_edge_in_r2scan_ev": 1.97, "notes_on_hse06": ["Here it lies above the conduction edge, so charge −1 is at best metastable."]}, {"charges": "−1/−2", "above_valence_edge_in_hse06_ev": 2.87, "below_conduction_edge_in_hse06_ev": -0.78, "above_valence_edge_in_r2scan_ev": 1.8, "notes_on_hse06": ["Here it lies above the conduction edge, so charge −2 is at best metastable."]}, {"charges": "−2/−3", "above_valence_edge_in_hse06_ev": 2.25, "below_conduction_edge_in_hse06_ev": -0.16, "above_valence_edge_in_r2scan_ev": 1.64, "notes_on_hse06": ["Here it lies above the conduction edge, so charge −3 is at best metastable."]}, {"charges": "0/−2", "above_valence_edge_in_hse06_ev": 2.88, "below_conduction_edge_in_hse06_ev": -0.79, "above_valence_edge_in_r2scan_ev": 1.89, "notes_on_hse06": ["Here it lies above the conduction edge, so charge −2 is at best metastable."]}, {"charges": "−1/−3", "above_valence_edge_in_hse06_ev": 2.56, "below_conduction_edge_in_hse06_ev": -0.47, "above_valence_edge_in_r2scan_ev": 1.72, "notes_on_hse06": ["Here it lies above the conduction edge, so charge −3 is at best metastable."]}], "vertical_levels": [{"from_charge": "0", "to_charge": "+1", "above_valence_edge_in_hse06_ev": 1.09, "below_conduction_edge_in_hse06_ev": 1.0}, {"from_charge": "−1", "to_charge": "0", "above_valence_edge_in_hse06_ev": 0.92, "below_conduction_edge_in_hse06_ev": 1.18}, {"from_charge": "−2", "to_charge": "−1", "above_valence_edge_in_hse06_ev": 1.02, "below_conduction_edge_in_hse06_ev": 1.07}, {"from_charge": "−2", "to_charge": "−3", "above_valence_edge_in_hse06_ev": 3.49, "below_conduction_edge_in_hse06_ev": -1.4, "notes_on_hse06": ["Here it lies within the conduction band."]}, {"from_charge": "−3", "to_charge": "−2", "above_valence_edge_in_hse06_ev": 1.25, "below_conduction_edge_in_hse06_ev": 0.85}], "u_by_charge_in_hse06_ev": {"0": 0.38, "−1": -0.01, "−2": -0.62}, "states_in_hse06": [{"charge": "+1", "unpaired_electrons": 2, "carriers": "on or beside the defect", "lowest_of_the_charges_tried_at_fermi_levels": "throughout the gap", "formation_energy_in_hse06_ev": 1.46, "formation_energy_in_r2scan_ev": 2.07, "correction_included_in_hse06_ev": 0.15, "bonds_of_the_added_N": "O at 1.24, In at 2.24 Å", "new_bonds_between_anions": ["O51–N106 at 1.24 Å"], "atoms_with_most_spin": [{"atom": "N106", "spin": 1.25}, {"atom": "O51", "spin": 0.54, "from_the_added_atom_angstrom": 1.2, "bonds": "N at 1.24, In at 2.38, In at 2.41 Å"}], "other_minima": [{"uncorrected_energy_over_this_in_hse06_ev": 0.21, "unpaired_electrons": 0}], "unpaired_electrons_tried_in_either_method": [0, 2], "starts": {"HSE06": 3, "r²SCAN": 26}, "largest_force_ev_per_angstrom": 0.026, "relaxed_positions_of_atoms_that_moved_over_0.15_angstrom": {"In5": [9.66, 2.06, 5.97], "In9": [1.4, 1.39, 3.34], "In15": [7.2, 7.55, 0.81], "In23": [6.79, 6.11, 3.62], "In30": [9.51, 11.08, 3.47], "In32": [9.85, 3.03, 0.92], "In33": [9.56, 7.88, 4.13], "In40": [4.34, 6.2, 1.09], "O44": [9.61, 5.35, 10.41], "O50": [8.5, 6.87, 2.39], "O51": [7.8, 9.71, 1.61], "O58": [3.68, 6.2, 10.14], "O62": [9.85, 8.61, 8.32], "O65": [8.65, 3.95, 2.38], "O67": [8.06, 6.78, 5.2], "O71": [0.79, 10.49, 0.55], "O79": [8.74, 3.79, 5.11], "O80": [0.49, 10.57, 3.29], "O82": [2.81, 5.75, 2.41], "O89": [11.13, 4.71, 1.89], "O92": [9.01, 1.27, 2.07], "O94": [4.07, 4.09, 0.53], "O102": [3.02, 8.25, 0.77], "O104": [5.98, 4.38, 2.93], "N106": [8.99, 9.53, 1.94]}}, {"charge": "0", "unpaired_electrons": 1, "carriers": "on or beside the defect", "formation_energy_in_hse06_ev": 3.97, "formation_energy_in_r2scan_ev": 3.91, "bonds_of_the_added_N": "O at 1.29, In at 2.07, In at 2.13 Å", "new_bonds_between_anions": ["O51–N106 at 1.29 Å"], "atoms_with_most_spin": [{"atom": "N106", "spin": 0.58}, {"atom": "O51", "spin": 0.35, "from_the_added_atom_angstrom": 1.3, "bonds": "N at 1.29, In at 2.16 Å"}], "other_minima": [{"uncorrected_energy_over_this_in_hse06_ev": 0.47, "unpaired_electrons": 1}], "unpaired_electrons_tried_in_either_method": [1, 3], "starts": {"HSE06": 2, "r²SCAN": 34}, "largest_force_ev_per_angstrom": 0.016, "relaxed_positions_of_atoms_that_moved_over_0.15_angstrom": {"In15": [7.16, 7.63, 0.87], "In23": [6.84, 5.95, 3.56], "In30": [9.4, 11.06, 3.36], "O43": [4.95, 10.22, 2.04], "O50": [8.55, 6.91, 2.4], "O51": [7.43, 9.25, 2.27], "O65": [8.13, 4.32, 2.91], "O76": [5.59, 7.33, 2.24], "O79": [8.88, 3.71, 5.39], "N106": [8.13, 10.28, 1.93]}}, {"charge": "−1", "unpaired_electrons": 0, "carriers": "on or beside the defect", "formation_energy_in_hse06_ev": 6.85, "formation_energy_in_r2scan_ev": 5.88, "correction_included_in_hse06_ev": 0.02, "bonds_of_the_added_N": "O at 1.51, In at 2.13, In at 2.20, In at 2.20 Å", "new_bonds_between_anions": ["O98–N106 at 1.51 Å"], "other_minima": [{"uncorrected_energy_over_this_in_hse06_ev": 0.92, "unpaired_electrons": 2}], "unpaired_electrons_tried_in_either_method": [0, 2], "starts": {"HSE06": 2, "r²SCAN": 29}, "largest_force_ev_per_angstrom": 0.021, "relaxed_positions_of_atoms_that_moved_over_0.15_angstrom": {"In5": [9.74, 1.87, 5.65], "In6": [2.17, 4.12, 1.54], "In7": [9.01, 6.64, 9.46], "In8": [4.41, 3.87, 4.03], "In10": [10.26, 9.74, 10.15], "In11": [4.44, 0.79, 9.11], "In13": [8.78, 1.84, 8.84], "In15": [7.0, 8.75, 1.42], "In19": [7.55, 0.81, 0.39], "In22": [9.95, 9.95, 7.04], "In23": [6.86, 6.1, 3.84], "In25": [1.82, 6.47, 3.98], "In28": [6.77, 8.0, 6.59], "In30": [9.37, 10.86, 2.9], "In31": [5.74, 3.26, 7.43], "In32": [9.82, 3.04, 0.67], "In33": [9.46, 7.93, 4.38], "In34": [10.19, 6.57, 1.37], "In35": [7.21, 9.51, 9.44], "In36": [8.34, 5.0, 6.76], "In39": [1.41, 0.97, 10.87], "In40": [4.7, 6.06, 1.16], "O43": [5.36, 10.08, 2.0], "O44": [9.73, 5.08, 10.74], "O45": [8.61, 11.15, 9.67], "O46": [2.95, 0.18, 3.8], "O50": [8.9, 6.27, 3.08], "O51": [8.37, 9.11, 3.0], "O52": [0.17, 7.76, 3.14], "O53": [2.4, 1.85, 9.26], "O55": [5.39, 1.2, 7.14], "O57": [8.38, 9.32, 5.73], "O59": [3.43, 0.59, 0.68], "O61": [5.46, 7.3, 5.01], "O62": [9.35, 8.57, 8.61], "O63": [7.82, 2.58, 10.66], "O64": [10.06, 5.66, 7.88], "O65": [8.86, 3.56, 2.37], "O67": [8.08, 6.63, 5.52], "O71": [0.84, 10.56, 0.45], "O72": [-0.08, 2.67, 7.38], "O73": [5.41, 10.26, 4.98], "O74": [6.5, 9.77, 7.59], "O76": [5.83, 7.36, 2.41], "O81": [2.63, 2.03, 6.36], "O82": [3.25, 5.69, 2.59], "O85": [0.3, 5.5, 5.33], "O86": [8.64, 0.74, 7.09], "O87": [5.76, 4.54, 5.71], "O89": [11.54, 5.18, 2.32], "O90": [8.22, 0.96, 4.37], "O91": [10.53, 2.36, 9.91], "O92": [9.25, 0.95, 1.46], "O95": [3.49, 10.16, 9.18], "O98": [8.45, 7.52, 11.32], "O100": [7.33, 6.49, 8.19], "O101": [0.22, 10.76, 8.67], "O104": [6.08, 4.45, 2.9], "N106": [8.62, 9.16, 0.09]}}, {"charge": "−2", "unpaired_electrons": 1, "carriers": "on or beside the defect", "formation_energy_in_hse06_ev": 9.72, "formation_energy_in_r2scan_ev": 7.69, "correction_included_in_hse06_ev": 0.3, "bonds_of_the_added_N": "In at 2.17, In at 2.21, In at 2.24, In at 2.24 Å", "atoms_with_most_spin": [{"atom": "N106", "spin": 0.67}, {"atom": "O92", "spin": 0.15, "from_the_added_atom_angstrom": 2.6, "bonds": "In at 2.06, In at 2.08, In at 2.19 Å"}, {"atom": "O98", "spin": 0.11, "from_the_added_atom_angstrom": 2.6, "bonds": "In at 2.05, In at 2.06, In at 2.08 Å"}], "unpaired_electrons_tried_in_either_method": [1], "starts": {"HSE06": 2, "r²SCAN": 27}, "largest_force_ev_per_angstrom": 0.036, "relaxed_positions_of_atoms_that_moved_over_0.15_angstrom": {"In4": [3.95, 0.64, 5.53], "In5": [9.71, 1.8, 5.58], "In6": [2.16, 4.13, 1.55], "In7": [8.85, 6.57, 9.63], "In8": [4.39, 3.83, 4.05], "In10": [10.2, 9.76, 10.31], "In11": [4.42, 0.77, 9.04], "In13": [8.8, 1.88, 8.79], "In14": [0.07, 4.12, 9.25], "In15": [7.19, 8.6, 1.39], "In19": [7.63, 0.77, 0.4], "In21": [1.32, 9.67, 4.99], "In22": [9.89, 9.96, 7.16], "In23": [6.86, 6.09, 3.86], "In25": [1.8, 6.46, 4.0], "In27": [6.13, 3.43, 0.09], "In28": [6.71, 7.99, 6.62], "In30": [9.3, 10.72, 2.72], "In31": [5.7, 3.26, 7.41], "In32": [9.8, 3.11, 0.66], "In33": [9.43, 7.91, 4.5], "In34": [10.18, 6.59, 1.45], "In36": [8.38, 4.99, 6.79], "In37": [1.38, 9.14, 1.92], "In38": [1.26, 0.87, 7.6], "In39": [1.41, 0.99, 10.88], "In40": [4.8, 5.91, 1.22], "In42": [4.43, 9.85, 0.04], "O43": [5.42, 10.07, 1.96], "O44": [9.8, 4.99, 10.75], "O45": [8.62, 11.18, 9.56], "O46": [2.93, 0.17, 3.74], "O50": [8.92, 6.27, 3.21], "O51": [8.21, 9.03, 3.23], "O52": [0.18, 7.79, 3.26], "O53": [2.38, 1.81, 9.22], "O55": [5.33, 1.21, 7.09], "O56": [5.81, -0.07, 10.4], "O57": [8.36, 9.27, 5.9], "O59": [3.45, 0.62, 0.64], "O60": [6.26, 1.91, 1.6], "O61": [5.43, 7.3, 5.0], "O62": [9.14, 8.6, 8.88], "O63": [7.83, 2.55, 10.61], "O64": [10.01, 5.71, 7.99], "O65": [8.78, 3.73, 2.33], "O66": [6.41, 5.45, -0.09], "O67": [8.02, 6.61, 5.59], "O69": [1.68, 4.71, 7.97], "O71": [0.82, 10.63, 0.53], "O72": [-0.16, 2.64, 7.36], "O73": [5.38, 10.25, 4.93], "O74": [6.38, 9.81, 7.54], "O76": [5.84, 7.33, 2.38], "O79": [8.62, 3.65, 5.13], "O81": [2.57, 1.99, 6.32], "O82": [3.22, 5.72, 2.56], "O83": [4.8, 7.57, 7.69], "O85": [0.25, 5.46, 5.4], "O86": [8.58, 0.75, 7.05], "O87": [5.68, 4.52, 5.69], "O88": [5.95, 8.34, 10.52], "O89": [11.53, 5.2, 2.37], "O90": [8.2, 0.88, 4.3], "O91": [10.54, 2.34, 9.9], "O92": [9.23, 1.24, 1.63], "O93": [0.31, 7.88, 0.4], "O95": [3.51, 10.12, 9.19], "O96": [-0.06, 8.37, 6.11], "O97": [0.86, 2.4, 1.37], "O98": [8.41, 7.24, 11.52], "O99": [1.52, 4.79, 10.69], "O100": [7.29, 6.47, 8.22], "O101": [0.23, 10.68, 8.73], "O102": [3.03, 8.51, 0.8], "O103": [5.03, 2.7, 9.39], "O104": [6.02, 4.48, 2.89], "N106": [8.72, 9.97, 0.69]}}, {"charge": "−3", "unpaired_electrons": 0, "formation_energy_in_hse06_ev": 11.97, "formation_energy_in_r2scan_ev": 9.32, "correction_included_in_hse06_ev": 0.72, "bonds_of_the_added_N": "In at 2.06, In at 2.08, In at 2.13, In at 2.17 Å", "unpaired_electrons_tried_in_either_method": [0], "starts": {"HSE06": 2, "r²SCAN": 13}, "largest_force_ev_per_angstrom": 0.025, "relaxed_positions_of_atoms_that_moved_over_0.15_angstrom": {"In4": [3.95, 0.62, 5.47], "In5": [9.72, 1.79, 5.58], "In6": [2.17, 4.13, 1.55], "In7": [8.79, 6.5, 9.57], "In8": [4.46, 3.81, 4.04], "In10": [10.03, 9.63, 10.57], "In11": [4.4, 0.77, 9.01], "In12": [7.47, 2.64, 3.22], "In13": [8.77, 1.87, 8.82], "In15": [7.26, 8.58, 1.39], "In18": [10.1, 4.55, 3.79], "In19": [7.62, 0.75, 0.47], "In21": [1.22, 9.57, 5.01], "In22": [9.9, 10.0, 7.34], "In23": [6.92, 6.14, 3.83], "In26": [0.69, 6.6, 7.21], "In27": [6.12, 3.42, 0.04], "In28": [6.68, 8.03, 6.61], "In29": [1.84, 7.01, 10.67], "In30": [9.23, 10.76, 2.76], "In31": [5.68, 3.26, 7.4], "In32": [9.82, 3.07, 0.68], "In33": [9.44, 7.99, 4.62], "In34": [10.06, 6.37, 1.37], "In36": [8.31, 4.97, 6.74], "In37": [1.41, 9.18, 2.0], "In38": [1.29, 0.87, 7.55], "In39": [1.32, 0.87, 10.74], "In40": [4.82, 5.9, 1.22], "In42": [4.42, 9.87, 0.03], "O43": [5.39, 10.12, 1.95], "O44": [9.79, 4.94, 10.67], "O45": [8.66, 11.12, 9.53], "O46": [2.92, 0.18, 3.67], "O50": [9.01, 6.38, 3.25], "O51": [8.18, 9.04, 3.34], "O52": [0.29, 8.0, 3.65], "O53": [2.39, 1.85, 9.2], "O54": [7.69, 3.45, 7.92], "O55": [5.31, 1.22, 7.06], "O56": [5.79, -0.03, 10.39], "O57": [8.37, 9.3, 6.03], "O58": [3.73, 6.24, 10.44], "O61": [5.45, 7.29, 4.99], "O62": [9.15, 8.57, 8.98], "O63": [7.84, 2.5, 10.64], "O64": [9.97, 5.66, 7.95], "O65": [8.84, 4.04, 2.21], "O66": [6.4, 5.44, -0.14], "O67": [8.02, 6.63, 5.59], "O69": [1.67, 4.71, 7.97], "O71": [0.72, 10.61, 0.59], "O72": [-0.13, 2.65, 7.33], "O73": [5.4, 10.23, 4.96], "O74": [6.33, 9.84, 7.57], "O76": [5.88, 7.35, 2.35], "O79": [8.63, 3.65, 5.06], "O81": [2.59, 1.99, 6.28], "O82": [3.24, 5.72, 2.55], "O83": [4.76, 7.59, 7.68], "O84": [-0.06, -0.02, 6.1], "O85": [0.3, 5.44, 5.42], "O86": [8.59, 0.78, 7.08], "O87": [5.72, 4.54, 5.72], "O88": [5.92, 8.34, 10.51], "O89": [11.58, 5.29, 2.39], "O90": [8.15, 0.89, 4.39], "O91": [10.52, 2.32, 9.89], "O92": [9.04, 1.5, 1.95], "O93": [0.29, 7.82, 0.63], "O95": [3.48, 10.13, 9.18], "O96": [-0.11, 8.38, 6.34], "O97": [0.86, 2.39, 1.33], "O98": [8.36, 7.12, 11.47], "O99": [1.5, 4.79, 10.69], "O100": [7.23, 6.47, 8.18], "O101": [0.36, 10.79, 8.81], "O102": [2.99, 8.56, 0.78], "O103": [5.03, 2.7, 9.36], "O104": [6.08, 4.5, 2.89], "O105": [2.62, 10.34, 6.42], "N106": [8.56, 10.07, 0.81]}}]}